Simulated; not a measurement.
{"material": "amorphous Al₉₀Nb₁₀ oxide", "family": "optical oxide films and glasses", "design": {"base": "Al", "second": "Nb", "second_percent": 10, "third": null, "third_percent": 0, "fourth": null, "fourth_percent": 0}, "nominal_atomic_percent": {"Al": 34.62, "Nb": 3.85, "O": 61.54}, "method": "One cell of this glass, which learned potentials quenched from the melt and DFT then relaxed. One cell's values scatter about the glass's. Springs kept the hot anions from pairing. So fast a quench leaves more disorder than a real glass has, and the composition may really crystallise or unmix. VASP then calculated the cells in r²SCAN+rVV10 at one k-point, without spin. A cell counts as relaxed if no force is over 0.15 eV/Å. A learned potential proposes how the ions follow a strain or a field, and directions in which it slides are pinned. That can leave one cell's modulus a fifth too high. The moduli are Voigt's averages, an upper bound. Neighbours are counted within 1.32 times the cation's usual distance to its three nearest anions, and their means are over the cations. The mean bond length averages each kind of bond's median. The formation energy is from the elements' crystals and molecules, whose runs had their own cutoff and k-meshes, with no correction. The electrons' responses are plain r²SCAN's. The spectrum is of independent electrons on a finer mesh, with the empty bands raised by HSE06's shift. Tauc's line is fitted where α is 30,000 to 200,000 per cm, and no gap is given where it ends well below the cells' lowest transitions. The index is at 633 nm, from ε∞ in a finite field, with that spectrum's dispersion.", "check_against_measurements": {"summary": "Against measurements on dense films and bulk glasses of oxides and oxynitrides, this method's mean error, and its root-mean-square error in a change, were: density 1% low and 5% (45 cases); Young's modulus 18% low and 21% (29 cases); index 1% high and 3% (34 cases); dielectric constant κ 3% low and 37% (76 cases); Tauc gap 13% low and 23% (31 cases, and 1 with no value). Over amorphous materials of all sorts, they were 1% high and 2% for 50 bond lengths, and 1% high and 13% for 53 coordination numbers. No formation energy or thermal conductivity was compared.", "properties": {"density": {"bar": "met", "least_change_taken_as_resolved": "12%"}, "Young's modulus": {"bar": "missed, with an error in a change of 21% (23% among films), against a bar of 11% and 64% for predicting no change", "least_change_taken_as_resolved": "26%"}, "refractive index": {"bar": "missed, with an error in a change of 4.1% among films, against a bar of 3.5% and 19% for predicting no change", "least_change_taken_as_resolved": "7%"}, "dielectric constant κ": {"bar": "missed, with an error in a change of 37% (45% among films), against a bar of 15% and 90% for predicting no change", "least_change_taken_as_resolved": "57%"}, "Tauc gap": {"bar": "missed, with an error in a change of 23%, against a bar of 9% and 39% for predicting no change", "least_change_taken_as_resolved": "26%"}, "mean bond length": {"bar": "missed, with an error in a change of 2.7% among films, against a bar of 2% and 22% for predicting no change", "least_change_taken_as_resolved": "4%"}, "mean coordination number": {"bar": "missed, with an error in a change of 13% (15% among films), against a bar of 10% and 69% for predicting no change", "least_change_taken_as_resolved": "17%"}}}, "atoms_in_the_cell": {"Al": 34, "Nb": 4, "O": 61}, "density_g_per_cm3": 3.552, "youngs_modulus_gpa": 154.762, "mean_coordination": 4.789, "mean_bond_length_angstrom": 1.843, "formation_energy_ev_per_atom": -3.187, "static_dielectric_constant": 10.209, "refractive_index": 1.786, "tauc_gap_ev": 4.237, "bulk_modulus_gpa": 130.454, "shear_modulus_gpa": 59.42, "electronic_dielectric_constant": 3.115, "hse06_gap_between_levels_at_gamma_ev": 4.377, "failures": [], "structure_from_the_learned_potential": {"cubic_cell_side_angstrom": 10.196, "positions_angstrom": {"Al": [[4.73, 7.494, 2.561], [1.956, 1.86, 1.544], [6.09, 3.94, 1.22], [3.799, 6.67, 6.836], [5.7, 9.187, 0.287], [8.11, 9.924, 4.807], [8.458, 5.619, 9.831], [9.773, 0.672, 2.422], [1.128, 6.782, 0.585], [2.115, 2.18, 8.541], [3.888, 7.551, 9.44], [9.689, 3.632, 8.025], [8.563, 10.146, 0.006], [6.699, 7.4, 5.253], [2.655, 3.935, 6.046], [7.055, 4.801, 6.85], [4.126, 2.619, 3.568], [8.662, 3.068, 0.961], [7.145, 7.731, 8.327], [9.687, 6.189, 6.168], [2.056, 6.318, 4.326], [3.092, 9.852, 6.956], [5.167, 5.152, 4.373], [10.178, 8.078, 8.63], [6.061, 10.098, 6.501], [9.622, 8.04, 2.666], [2.097, 9.062, 2.913], [0.439, 8.944, 5.403], [1.552, 1.264, 4.584], [4.335, 4.321, 8.703], [4.731, 10.194, 4.101], [2.243, 9.726, 9.868], [9.973, 0.642, 7.586], [7.165, 6.709, 2.042]], "Nb": [[3.304, 4.949, 1.735], [7.267, 2.499, 4.193], [6.921, 2.135, 8.493], [0.219, 3.992, 3.703]], "O": [[8.471, 8.626, 9.06], [0.726, 10.016, 3.704], [6.398, 9.146, 4.506], [8.077, 3.342, 7.332], [5.133, 4.272, 2.72], [7.102, 1.111, 5.677], [0.789, 2.062, 2.931], [7.922, 6.157, 5.856], [3.063, 3.445, 7.731], [1.945, 7.883, 9.649], [0.107, 7.744, 6.854], [7.555, 5.997, 8.333], [3.914, 8.979, 3.061], [0.502, 9.798, 8.894], [6.534, 4.034, 5.122], [9.271, 9.356, 1.556], [7.382, 3.142, 2.364], [9.299, 1.459, 0.878], [8.988, 3.268, 4.652], [3.182, 1.107, 3.95], [0.263, 5.79, 4.602], [9.374, 10.135, 6.097], [0.539, 2.23, 7.735], [6.167, 8.144, 1.681], [1.621, 0.124, 6.078], [1.901, 0.066, 1.405], [1.159, 7.656, 2.156], [8.42, 0.918, 3.541], [3.948, 9.222, 0.089], [3.776, 6.279, 3.528], [4.029, 6.697, 1.062], [4.437, 10.112, 5.862], [2.603, 5.718, 5.953], [7.058, 5.421, 0.818], [5.705, 0.886, 7.943], [9.192, 4.017, 9.702], [9.705, 4.088, 2.058], [0.092, 4.995, 7.235], [6.928, 2.892, 0.013], [5.285, 6.329, 5.893], [3.935, 5.991, 8.461], [1.848, 8.052, 4.581], [2.844, 0.58, 8.444], [5.798, 3.838, 7.86], [1.954, 4.857, 3.185], [9.079, 8.401, 4.342], [6.826, 8.5, 6.781], [3.216, 2.92, 2.1], [3.463, 8.238, 7.512], [5.554, 1.548, 3.586], [5.702, 7.899, 9.244], [1.446, 2.96, 5.203], [8.51, 1.081, 8.545], [6.832, 0.252, 0.143], [4.012, 3.765, 4.922], [1.782, 2.406, 10.161], [8.84, 6.666, 2.092], [1.919, 5.227, 0.58], [6.256, 6.551, 3.588], [4.549, 4.126, 0.241], [9.902, 6.676, 9.759]]}}, "structure_relaxed_by_dft": {"cubic_cell_side_angstrom": 10.192, "positions_angstrom": {"Al": [[4.735, 7.489, 2.558], [1.945, 1.867, 1.536], [6.086, 3.931, 1.224], [3.786, 6.671, 6.832], [5.692, 9.184, 0.29], [8.106, 9.913, 4.819], [8.45, 5.613, 9.823], [9.771, 0.67, 2.425], [1.122, 6.775, 0.58], [2.112, 2.184, 8.537], [3.885, 7.55, 9.437], [9.689, 3.629, 8.02], [8.556, 10.143, 0.013], [6.692, 7.394, 5.248], [2.653, 3.929, 6.044], [7.057, 4.792, 6.846], [4.127, 2.623, 3.551], [8.658, 3.066, 0.961], [7.144, 7.736, 8.324], [9.683, 6.19, 6.161], [2.051, 6.316, 4.323], [3.095, 9.852, 6.95], [5.164, 5.141, 4.376], [10.188, 8.073, 8.634], [6.054, 10.097, 6.51], [9.634, 8.034, 2.674], [2.105, 9.067, 2.914], [0.445, 8.945, 5.405], [1.56, 1.262, 4.58], [4.332, 4.322, 8.704], [4.736, 10.19, 4.089], [2.242, 9.729, 9.863], [9.966, 0.643, 7.593], [7.172, 6.703, 2.047]], "Nb": [[3.301, 4.962, 1.735], [7.27, 2.494, 4.198], [6.917, 2.139, 8.493], [0.221, 3.987, 3.701]], "O": [[8.473, 8.629, 9.058], [0.728, 10.016, 3.702], [6.4, 9.139, 4.497], [8.079, 3.336, 7.326], [5.131, 4.252, 2.728], [7.099, 1.109, 5.689], [0.788, 2.064, 2.931], [7.917, 6.154, 5.851], [3.064, 3.445, 7.729], [1.938, 7.88, 9.641], [0.114, 7.742, 6.851], [7.544, 5.998, 8.33], [3.919, 8.971, 3.058], [0.509, 9.798, 8.896], [6.522, 4.031, 5.129], [9.268, 9.348, 1.564], [7.384, 3.137, 2.369], [9.293, 1.455, 0.886], [8.976, 3.29, 4.656], [3.186, 1.104, 3.935], [0.264, 5.793, 4.597], [9.374, 10.135, 6.102], [0.54, 2.229, 7.727], [6.169, 8.127, 1.67], [1.63, 0.124, 6.068], [1.897, 0.073, 1.405], [1.172, 7.657, 2.149], [8.429, 0.927, 3.561], [3.941, 9.224, 0.091], [3.771, 6.264, 3.507], [4.024, 6.703, 1.052], [4.436, 10.11, 5.852], [2.601, 5.71, 5.946], [7.06, 5.413, 0.823], [5.701, 0.877, 7.954], [9.177, 4.006, 9.692], [9.691, 4.087, 2.058], [0.087, 4.996, 7.232], [6.923, 2.884, 0.022], [5.27, 6.331, 5.884], [3.93, 5.991, 8.455], [1.851, 8.052, 4.575], [2.843, 0.586, 8.436], [5.796, 3.838, 7.858], [1.946, 4.863, 3.172], [9.087, 8.401, 4.347], [6.82, 8.497, 6.775], [3.212, 2.918, 2.088], [3.456, 8.239, 7.507], [5.558, 1.55, 3.581], [5.697, 7.907, 9.234], [1.446, 2.955, 5.196], [8.51, 1.082, 8.55], [6.828, 0.251, 0.159], [4.003, 3.76, 4.916], [1.757, 2.412, 10.151], [8.848, 6.661, 2.103], [1.92, 5.222, 0.566], [6.247, 6.543, 3.584], [4.549, 4.12, 0.243], [9.891, 6.671, 9.755]]}}, "run_times": ["melt and quench on the learned potential PET-MAD-S 1.6 (with VASP's single points, to correct its pressure), 6 runs (98 to 99 atoms): 4,561 to 5,351 s each on 4 vCPUs (AMD EPYC).", "r²SCAN+rVV10 relaxation in VASP, 6 runs (98 to 99 atoms): 218 to 415 s each on 16 vCPUs (AMD EPYC, Intel Xeon).", "r²SCAN response to a field in VASP, 4 runs (98 to 99 atoms): 583 to 1,264 s each on 16 vCPUs (AMD EPYC, Intel Xeon).", "r²SCAN+rVV10 force constants in VASP, 4 runs (98 to 99 atoms): 360 to 548 s each on 16 vCPUs (AMD EPYC, Intel Xeon).", "r²SCAN+rVV10 elastic constants in VASP, 6 runs (98 to 99 atoms): 562 to 898 s each on 16 vCPUs (AMD EPYC, Intel Xeon).", "HSE06 levels in VASP, 4 runs (98 to 99 atoms): 127 to 207 s each on 16 vCPUs (AMD EPYC, Intel Xeon).", "r²SCAN optical spectrum in VASP, 4 runs (98 to 99 atoms): 271 to 669 s each on 16 vCPUs (AMD EPYC, Intel Xeon)."]}